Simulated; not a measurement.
{"formula": "Rb2ICl", "space_group": "R-3m", "property": "band gap", "method": {"name": "HSE06, without phonons or spin–orbit coupling, but for the values that name the coupling", "program": "dft"}, "notes": ["The change that spin–orbit coupling makes to the gap is from HSE06 made self-consistent with it."], "values": {"band_gap_eV": 4.88, "gap_type": "direct", "valence_top_at": "Γ", "conduction_bottom_at": "Γ", "least_direct_gap_eV": 4.88, "band_gap_with_spin_orbit_eV": 4.54, "least_direct_gap_with_spin_orbit_eV": 4.54}, "structure": {"cell": {"a": 4.88, "c": 24.054}, "sites": [["Rb", "6c", 0, 0, 0.24], ["I", "3a", 0, 0, 0], ["Cl", "3b", 0, 0, 0.5]], "relaxed_in": "r²SCAN+rVV10", "starting_structure": "a calculated one from the Alexandria database"}, "ground_state": {"method": "r²SCAN+rVV10", "program": "dft", "energy_above_hull_meV_per_atom": 16, "band_gap_eV": 4.31, "band_gap_with_spin_orbit_eV": 4.0, "magnetic_order": "none"}, "notes_on_the_results": {"on_the_method": {"known_error": "In our tests on ten ionic halides to which it gave 4 to 6 eV, HSE06 was 1.1 to 2.6 eV narrower than the measured band gap."}}, "run_times": {"this_property": ["HSE06 single point, 2 runs (4 atoms): 3 s (32 k-points) and 3 s (25 k-points) on 16 vCPUs (AMD EPYC).", "HSE06+SOC single point (4 atoms, 25 k-points): 8 s on 16 vCPUs (AMD EPYC).", "Together these used 3.7 vCPU-minutes."]}}